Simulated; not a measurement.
{"formula": "MgAs2O6", "space_group": "P-31m", "property": "phonon spectrum", "method": {"name": "harmonic phonons by finite displacements in r²SCAN", "program": "The DFT code for the forces and phonopy 4.13 for the interpolation, with our own scripts for the force constants and sums", "known_error": "In our tests of r²SCAN on insulators without moments, the highest optical frequency at Γ, without any longitudinal shift, was typically 1.3% from the measured one (91 crystals) and the entropy at 298 K 1.2% (62), with nine in ten within about 6 and 4%, but one soft polar mode was 30% too low."}, "notes": ["The force constants are from frozen waves at 13 distinct wavevectors, on a superlattice that is at least 18 Å across.", "The LO–TO splitting is from Born charges and ε∞ found by perturbation theory with r²SCAN.", "The optical frequencies at Γ are without the shift of the longitudinal modes.", "The sums over the modes are given whether or not the crystal survives to each temperature, and leave out anharmonicity and thermal expansion.", "An instability between the calculated wavevectors could be missed, as could a weak one to a uniform strain.", "The Debye temperature is that of a Debye spectrum with the same mean frequency, and can lie far from the usual one, which rests on the sound waves.", "The dispersion's lines are in the reciprocal axes of the conventional cell, and run from Γ up to the wave that doubles the primitive cell. A point with * is interpolated, which is least sure for the lowest branches, and can make a real mode imaginary. At ζ = 0 the longitudinal modes have their shift for that direction.", "The remaining notes are on the crystal's structure and ground state.", "The gap in r²SCAN is typically 20 to 30% too narrow, by our tests."], "caution": "The crystal's structure or ground state is in some doubt; see the notes after the results.", "structure": {"cell": {"a": 4.772, "c": 4.546}, "sites": [["Mg", "1a", 0, 0, 0], ["As", "2d", "1/3", "2/3", 0.5], ["O", "6k", 0.3631, 0, 0.2774]], "relaxed_in": "r²SCAN", "starting_structure": "a calculated one, made by putting other elements into a structure from the Materials Project or the Crystallography Open Database and relaxing it with the learned potential PET-OMat"}, "values": {"has_imaginary_modes": false, "highest_frequency_cm-1": 793, "optical_frequencies_at_gamma_cm-1": [196, 264, 264, 266, 328, 328, 368, 377, 377, 423, 423, 453, 550, 550, 552, 552, 626, 626, 630, 661, 709, 741, 753, 753], "highest_longitudinal_frequency_at_gamma_cm-1": 793, "frequencies_at_zone_boundary_cm-1": {"A": [90, 90, 158, 206, 239, 239, 291, 291, 355, 370, 394, 394, 426, 426, 433, 531, 531, 575, 575, 601, 601, 647, 699, 741, 760, 760, 793], "M": [127, 155, 161, 225, 230, 270, 303, 305, 309, 321, 354, 388, 400, 445, 478, 513, 552, 595, 621, 629, 648, 656, 714, 743, 750, 753, 756], "L": [137, 141, 183, 239, 255, 267, 274, 291, 316, 347, 355, 367, 372, 451, 506, 524, 536, 596, 624, 630, 656, 662, 694, 697, 739, 750, 770]}, "dispersion_cm-1": {"(ζ, 0, 0)": {"ζ = 0": [0, 0, 0, 196, 264, 266, 274, 328, 328, 368, 377, 423, 423, 445, 453, 550, 550, 552, 626, 626, 630, 661, 709, 741, 753, 753, 779], "ζ = 1/4": [75, 94, 169, 191, 252, 253, 264, 313, 331, 344, 387, 398, 423, 432, 467, 533, 550, 581, 613, 640, 641, 648, 713, 740, 747, 755, 771], "ζ = 1/2": [127, 155, 161, 225, 230, 270, 303, 305, 309, 321, 354, 388, 400, 445, 478, 513, 552, 595, 621, 629, 648, 656, 714, 743, 750, 753, 756]}, "(ζ, ζ, 0)": {"ζ = 0": [0, 0, 0, 196, 264, 266, 274, 328, 328, 368, 377, 423, 423, 445, 453, 550, 550, 552, 626, 626, 630, 661, 709, 741, 753, 753, 779], "ζ = 1/3*": [160, 160, 169, 212, 212, 266, 289, 289, 304, 370, 370, 395, 404, 404, 484, 487, 571, 601, 601, 628, 628, 698, 721, 721, 748, 748, 764], "ζ = 1/2": [127, 155, 161, 225, 230, 270, 303, 305, 309, 321, 354, 388, 400, 445, 478, 513, 552, 595, 621, 629, 648, 656, 714, 743, 750, 753, 756]}, "(0, 0, ζ)": {"ζ = 0": [0, 0, 0, 196, 264, 264, 328, 328, 332, 377, 377, 389, 423, 423, 453, 550, 550, 552, 552, 626, 626, 630, 709, 741, 753, 753, 793], "ζ = 1/4": [61, 61, 107, 201, 253, 253, 307, 307, 345, 379, 388, 388, 424, 424, 444, 535, 535, 569, 569, 614, 614, 638, 705, 741, 757, 757, 793], "ζ = 1/2": [90, 90, 158, 206, 239, 239, 291, 291, 355, 370, 394, 394, 426, 426, 433, 531, 531, 575, 575, 601, 601, 647, 699, 741, 760, 760, 793]}}, "density_of_states": {"bin_width_cm-1": 40, "percent_of_modes": [0, 1, 2, 5, 4, 4, 8, 8, 6, 7, 7, 2, 4, 5, 5, 8, 6, 5, 11, 3]}, "mean_frequency_cm-1": 457, "mean_frequency_by_element_cm-1": {"Mg": 271, "As": 327, "O": 532}, "debye_temperature_of_the_mean_frequency_K": 878, "widest_gap_cm-1": 0, "zero_point_energy_meV_per_atom": 85.1, "vibrational_free_energy_meV_per_atom": {"50 K": 85, "100 K": 84, "200 K": 79, "298 K": 69, "600 K": 4, "1000 K": -135}, "vibrational_entropy_J_per_K_mol_atoms": {"50 K": 0.4, "100 K": 2.2, "200 K": 7.6, "298 K": 13.3, "600 K": 27.2, "1000 K": 39.1}, "isochoric_heat_capacity_J_per_K_mol_atoms": {"50 K": 1.1, "100 K": 4.6, "200 K": 11.8, "298 K": 16.7, "600 K": 22.3, "1000 K": 23.9}, "isochoric_specific_heat_at_298_K_J_per_g_K": 0.556, "mean_on_site_force_constant_N_per_m": {"Mg": 114, "As": 629, "O": 297}, "rms_displacement_along_one_axis_at_298_K_Å": {"Mg": 0.076, "As": 0.054, "O": 0.066}, "rms_displacement_along_one_axis_at_0_K_Å": {"Mg": 0.053, "As": 0.031, "O": 0.049}, "rms_displacement_by_axis_at_298_K_Å": {"Mg": {"c": 0.073, "perpendicular to c": 0.077}, "As": {"c": 0.062, "perpendicular to c": 0.05}, "O": {"c": 0.069, "perpendicular to c": 0.065}}}, "ground_state": {"method": "r²SCAN", "program": "dft", "energy_above_hull_meV_per_atom": 0, "magnetic_order": "none"}, "notes_on_the_results": {"notes": ["The zone's boundary is listed only where a wave doubles the cell. The softest mode there has 64% of its kinetic energy on As and 36% on O, and moves the atoms mostly perpendicular to c.", "The spectrum has no gap wider than 6 cm⁻¹.", "The remaining notes are on the crystal's structure and ground state.", "Learned potentials relaxed some other structures of this formula and put them higher, and DFT didn't calculate them, so one may still be lower."]}, "run_times": {"this_property": ["r²SCAN single point, 29 runs: from 8 s (9 atoms, 192 k-points) to 32 s (18 atoms, 96 k-points) on 4 vCPUs (AMD EPYC), summing to 12 min.", "r²SCAN single point, 74 runs (36 atoms, 48 k-points): 10 to 22 s each on 16 vCPUs (AMD EPYC), summing to 21 min.", "r²SCAN DFPT permittivity and Born charges with their ground state (9 atoms, 5×5×5 k-mesh, further k-points of its own for the field's response): 15 s on 4 vCPUs (AMD EPYC).", "phonopy, phonon spectrum and thermal properties from given force constants (9 atoms): 4 s on 4 vCPUs (Intel Xeon).", "phonopy, phonon density of states from given force constants (9 atoms): 3 s on 4 vCPUs (Intel Xeon).", "phonopy, phonon dispersion from given force constants (9 atoms): 1 s on 4 vCPUs (Intel Xeon).", "Together these used 6.4 vCPU-hours."]}}